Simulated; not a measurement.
{"formula": "Mo5Si3", "space_group": "I4/mcm", "property": "relaxed structure and ground state", "method": {"name": "vdW-DF3-opt2", "program": "VASP 6.6.1", "in_general": "The crystal is relaxed with density functional theory in VASP, a plane-wave PAW code, using vdW-DF3-opt2, a nonlocal van der Waals functional, with spin. DFT starts from a learned potential's guess (PET-MAD or PET-OMat) where that lies near the starting structure, and from the starting structure too where the guess goes far. A few collinear magnetic orders are tried wherever a moment survives, and the relaxation keeps the starting symmetry unless such an order lowers it. All this is at 0 K, for perfectly ordered crystals, without zero-point energy, spin–orbit coupling or a Hubbard U. VASP gives the energies, forces and stresses, and our own optimiser moves the atoms and the cell, with the stress corrected for the finite cutoff."}, "structure": {"cell": {"a": 9.653, "c": 4.896}, "sites": [["Mo", "4b", 0, 0.5, 0.25], ["Mo", "16k", 0.0766, 0.2246, 0], ["Si", "4a", 0, 0, 0.25], ["Si", "8h", 0.1674, 0.6674, 0]], "relaxed_in": "vdW-DF3-opt2", "starting_structure": "a measured one from the Crystallography Open Database", "before_relaxation": {"space_group": "I4/mcm", "cell": {"a": 9.62, "c": 4.9}, "sites": [["Mo", "4b", 0, 0.5, 0.25], ["Mo", "16k", 0.074, 0.223, 0], ["Si", "4a", 0, 0, 0.25], ["Si", "8h", 0.17, 0.67, 0]]}}, "values": {"volume_Å3_per_atom": 14.26, "density_g_per_cm3": 8.21, "formation_energy_eV_per_atom": -0.382, "band_gap_eV": 0.0, "magnetic_order": "none"}, "measured": ["Measured at an unlisted temperature: a = 9.620 Å and c = 4.900 Å (Acta Chemica Scandinavica 9, 1107, 1955; COD 1537674). The relaxed volume is 0.6% larger. In the measured cell, the relaxed fractional coordinates put every atom within 0.04 Å of its measured place."], "notes_on_the_results": {"notes": ["Relaxed Mo₅Si₃: space group I4/mcm, 16 atoms in the primitive cell, 14.26 Å³ per atom, 8.21 g/cm³", "Neighbours: Mo1 has 10 Mo (2 at 2.45 and 8 at 3.02 Å) and 4 Si at 2.59 Å. Mo2 has 6 Si at 2.53 to 2.80 Å and 9 Mo at 2.71 to 3.24 Å. Si1 has 2 Si at 2.45 Å and 8 Mo at 2.60 Å. Si2 has 10 Mo at 2.53 to 2.80 Å.", "Formation energy: −0.382 eV per atom, from bcc Mo (space group Im-3m) and Si (space group Fd-3m).", "Magnetism: no moments. No lower state came from starting with parallel spins.", "Band gap (vdW-DF3-opt2): none, so it is a metal. The density of states at the Fermi level, averaged over about 0.1 eV, is 0.54 per eV per atom."]}, "run_times": {"this_calculation": ["The learned potential PET-MAD, first guess at the structure, which DFT may not use (16 atoms): 11 s on 4 vCPUs (AMD EPYC).", "VASP, vdW-DF3-opt2 single point, 4 runs (16 atoms): from 62 s (160 k-points, light settings) to 2.0 min (160 k-points, spin-polarised, light settings) on 32 vCPUs, summing to 6.2 min.", "The learned potential PET-OMat, finite-difference Hessian to precondition DFT's relaxation, 2 runs (16 atoms): 9 to 11 s each on 4 vCPUs (AMD EPYC).", "VASP, vdW-DF3-opt2 relaxation, 2 runs (16 atoms): 3.2 min (81 k-points, 4 steps) and 3.9 min (192 k-points, 3 steps) on 32 vCPUs.", "VASP, vdW-DF3-opt2 single point with band energies (16 atoms, 192 k-points, bands at 82 k-points): 3.9 min on 32 vCPUs (AMD EPYC).", "Together these used 9.1 vCPU-hours."]}}